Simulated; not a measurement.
{"formula": "Zr2Co3Ga4", "space_group": "Fmmm", "property": "magnetic ground state among collinear orders", "method": {"name": "r²SCAN", "program": "dft", "known_error": "On metals of V to Ni other than oxides and halides in our tests, it told rightly whether a magnet has a net moment or is an antiferromagnet in 82 of 96, made strong magnets' net moments 14% too large on average, and gave moments to 13 of 22 that have no magnetic order. Its competing phases and elements may have used any of our builds. Put on one zero, their energies agreed within 0.13 meV per atom in nine of ten, but about one magnetic run in fifty ended in another state."}, "notes": ["The moments are spins alone, and a site's is that within a sphere whose radius is about 0.4 of its atom's shortest bond.", "A label such as Co1 counts that element's sites, in the structure's order.", "r²SCAN puts the magnetic metals Cr, Fe and Co too low in energy beside many of their compounds, so one that has been made can seem unstable, most of all where that element is among its competing phases.", "Plain r²SCAN's moments in the antiferromagnetic metals that we tested were about right where the measured ones are large, but 1 to 2 μB too high where those are about 2 μB or less. Plain r²SCAN also gives moments, small or large, to many metals that have no magnetic order."], "caution": "Some of these results are doubtful; see the notes after them.", "values": {"magnetic_order": "antiferromagnetic", "kind_of_order_is_decided_in_this_method": true, "net_moment_μB_per_formula_unit": 0.0, "site_moments_μB": {"Co1": [1.11, -1.11], "Co2": [0.77, -0.77]}, "list_of_orders": [{"order": "the ground state's order (spins opposed in half of the Co1–Co2 pairs at 2.52 Å, none of the Co2–Co2 pairs at 4.35 Å, all of the Co1–Co1 pairs at 5.03 Å, none at 5.05 Å, all of the Co2–Co2 pairs at 6.01 Å and none of the Co1–Co1 pairs at 6.52 Å)", "energy_meV_per_magnetic_atom": -8.0}, {"order": "spins opposed in all of the Co1–Co1 pairs at 5.03 Å, none at 5.05 Å and none at 6.52 Å (1.0 μB on only 1/3 of the Co)", "energy_meV_per_magnetic_atom": -6.4}, {"order": "spins opposed in all of the Co1–Co1 pairs at 5.03 Å, none at 5.05 Å and all at 6.52 Å (0.7 μB on only 1/3 of the Co)", "energy_meV_per_magnetic_atom": -1.5}, {"order": "no moments", "energy_meV_per_magnetic_atom": 0}]}, "structure": {"cell": {"a": 5.072, "b": 8.709, "c": 12.073}, "sites": [["Zr", "8i", 0, 0, 0.3776], ["Co", "4a", 0, 0, 0], ["Co", "8e", 0.25, 0.25, 0], ["Ga", "16m", 0, 0.1665, 0.1628]], "relaxed_in": "r²SCAN", "starting_structure": "a calculated one from the Alexandria database"}, "ground_state": {"method": "r²SCAN", "program": "dft", "energy_above_hull_meV_per_atom": 112}, "notes_on_the_results": {"notes": ["By their coarse meshes of k-points, the list's energies can be several meV off.", "Spins are opposed in half of the Co1–Co2 pairs at 2.52 Å and in all of the Co2–Co2 pairs at 2.54 Å. The spins form (101) layers 1.2 Å apart, two up and two down.", "This is the lowest state found from 11 collinear starts. The list's distances and energies, per Co, are from rougher runs with fewer k-points, on the structure relaxed from parallel spins. With the two compared states relaxed and with the full k-points, this state lies 11.3 meV per Co below the state without moments. The list leaves out further states, from −1.5 up.", "In its magnetic order, a distortion shifts atoms by up to 0.01 Å, which is averaged out in the structure that is given."]}}